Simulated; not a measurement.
{"formula": "Rb3Fe2H9", "space_group": "P6_3/mmc", "property": "refractive index and optical absorption", "method": {"name": "r²SCAN by independent particles, moved to HSE06's gap, without excitons, local fields, phonons or spin–orbit coupling", "program": "dft", "known_error": "We have no test on magnets, and in our tests on 54 other crystals with direct gaps over 1.2 eV, it missed the refractive index measured below the gap by 3% on average."}, "notes": ["HSE06 can open a false gap in a magnetic chalcogenide, pnictide or intermetallic compound of V, Cr, Fe, Co or Ni that is really a metal, or make a real gap far too wide: in one of our tests three times the measured one.", "The onsets share the error of HSE06's gap. In our tests on 44 magnetic insulators of 3d metals, HSE06 missed the measured gap, mostly an edge of absorption, by 0.7 eV on average, and was usually too wide.", "The remaining notes are on the crystal's structure and ground state.", "r²SCAN can choose the wrong magnetic order, or give one to a crystal that really has none."], "caution": "Some of these results are doubtful; see the notes after them.", "values": {"refractive_index_at_long_wavelengths": 1.76, "electronic_permittivity": 3.11, "refractive_index_at_589_nm": 1.83, "refractive_index_at_589_nm_by_polarisation": {"across c": 1.66, "along c": 2.17}, "birefringence_at_long_wavelengths": 0.361, "birefringence_at_589_nm": 0.511, "abbe_number": 9.6, "onset_of_direct_absorption_at_1_per_μm_eV": 2.98, "onset_above_band_gap_eV": 0.0, "onset_of_direct_absorption_at_10_per_μm_eV": 3.14, "direct_absorption_at_589_nm_per_μm": 0, "efficiency_of_an_ideal_solar_cell_0.5_μm_thick_by_direct_absorption_percent": 3.3}, "structure": {"cell": {"a": 5.94, "c": 13.989}, "sites": [["Rb", "2b", 0, 0, 0.25], ["Rb", "4f", "1/3", "2/3", 0.0835], ["Fe", "4f", "1/3", "2/3", 0.6738], ["H", "6h", 0.5379, 0.0758, 0.25], ["H", "12k", 0.2123, 0.4246, 0.607]], "relaxed_in": "r²SCAN", "starting_structure": "a guess, made by putting other elements into another crystal's structure, and relaxing or resizing it with learned potentials"}, "ground_state": {"method": "r²SCAN", "program": "dft", "energy_above_hull_meV_per_atom": 0, "magnetic_order": "antiferromagnetic", "kind_of_order_is_decided_in_this_method": false}, "notes_on_the_results": {"notes": ["Every transition is moved up by 2.09 eV, which makes the least direct gap 2.98 eV, as in HSE06. That is also its band gap. The spectrum's run in the DFT code moved the transitions up by 1.03 eV, and our own script moved them from there to HSE06's direct gap, keeping their dipoles and finding the change in ε₁ by the Kramers–Kronig relation.", "The transition across r²SCAN's least direct gap is forbidden or nearly so: its Kane energy 2|p|²/m is under 0.01 eV. No transition at that point up to 3.0 eV higher has a mean Kane energy of 1 eV.", "Some polarisation reaches 1 per μm at 2.98 eV, and each has done so by 3.52 eV. But they don't all reach it at once until 3.80 eV. By axis, it is first reached at 2.98 eV across c and 3.07 eV along c.", "Up to 10 eV, the mean ε₂, smoothed by 0.1 eV, has peaks of 3.8 at 3.2 eV, 4.0 at 4.3 eV, 3.3 at 7.0 eV and 4.2 at 8.3 eV.", "The mean indices, the absorption, its onsets and the efficiency are from n and k averaged over the three principal polarisations, whose permittivities are the eigenvalues of the complex tensor. The electronic permittivity is the mean of those eigenvalues in the static limit, and so needn't be the mean index squared.", "Sunlight (AM1.5G) offers 2.0 mA/cm² above the band gap of 2.98 eV, of which a film 500 nm thick on a mirror, with no reflection at its front, absorbs 1.4. With only the radiative loss of a perfect absorber with that gap, a film's efficiency would be 3.3%. That is as uncertain as the absorption near the edge.", "At photon energies where a polarisation has a negative ε₁ and an ε₂ under 0.05, it reflects light and hardly absorbs it, so its k counts as zero in the absorption, the onsets and the efficiency.", "The shift exceeds the gap that it corrects, so the strength of the absorption near the edge is uncertain. Where that absorption is strong, the index is uncertain too, even at long wavelengths. In a magnet one shift for all transitions is crude, and those within an ion's own shell, which colour many such crystals, are missing. Its magnetic order, with its orbitals, has less symmetry than the given structure, and so adds to any difference between polarisations. Domains, or warmth, would average that part out.", "The order of its spins splits polarisations that the given structure makes alike, so the spread of the onsets is unsure, and the birefringence may owe something to that order.", "The remaining notes are on the crystal's structure and ground state.", "The magnetic order is undecided, since the lowest states are too close to rank with confidence.", "In its magnetic order, a distortion shifts atoms by up to 0.06 Å, which is averaged out in the structure that is given.", "Without a U, the gap in r²SCAN of a compound with moments on an open d shell can be several times too narrow."]}, "run_times": {"this_property": ["HSE06 single point with band energies, 2 runs (56 atoms, 8 k-points, bands at 8 k-points, spin-polarised): 13 to 21 min each on 32 vCPUs (Intel Xeon).", "PBEsol+U single point (56 atoms, 4 k-points, spin-polarised): 55 s on 4 vCPUs (Intel Xeon).", "PBEsol+U search for the lowest filling of the orbitals (56 atoms, 4 k-points, spin-polarised, light settings): 27 min on 4 vCPUs (Intel Xeon).", "PBEsol+U single point (56 atoms, 4 k-points, spin-polarised): 20 s on 16 vCPUs (Intel Xeon).", "r²SCAN single point with independent-particle optics (56 atoms, 48 k-points, 24-point k-mesh for the optics, 353 bands, k·p interpolation between the k-points, spin-polarised): 1.7 min on 16 vCPUs (AMD EPYC).", "r²SCAN single point with independent-particle optics (56 atoms, 48 k-points, 1 k-point for the optics, 113 empty bands, spin-polarised): 2.1 min on 16 vCPUs (Intel Xeon).", "Together these used 21 vCPU-hours.", "Of these, the runs added for an absorption spectrum (methods run: r²SCAN) used 61 vCPU-minutes.", "A calculation may also rest on runs that weren't added for it."]}}